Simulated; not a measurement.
{"formula": "CoIn6Sn2", "space_group": "P-62m", "property": "Bader charges", "method": {"name": "r²SCAN, with Bader's analysis of the density", "program": "our DFT code", "known_error": "In our tests on over 100 crystals, our DFT code's and VASP's mean charges of an element differed by 0.01 e in the median, and by about 0.3 e at most, in perchlorates, where our DFT code's match a calculation with all the electrons."}, "notes": ["A Bader charge is not an oxidation state: in a salt it's usually smaller, and in an alloy it also counts how the atoms share the space.", "Our own script averages the atoms' charges, and gives any maximum of the density on a bond between two like atoms of a non-metal or metalloid to those atoms.", "Electrons between the atoms, as in an electride, count as an atom's unless the density has a maximum there.", "The values leave out spin–orbit coupling.", "The remaining notes are on the crystal's structure and ground state.", "r²SCAN puts the magnetic metals Cr, Fe and Co too low in energy beside many of their compounds, so one that has been made can seem unstable, most of all where that element is among its competing phases. r²SCAN puts grey tin, the reference for Sn, about 0.1 eV per atom too far below white tin, the metal (against the real difference in Mehl et al., arXiv:2010.07168). So a metal's formation energy can be about 0.1 eV too high for each Sn atom, as our fit to measured intermetallics also finds, with a wide scatter. That changes its energy above the hull only where elemental Sn is a competing phase."], "caution": "The crystal's structure or ground state is in some doubt; see the notes after the results.", "structure": {"cell": {"a": 7.717, "c": 4.166}, "sites": [["Co", "1a", 0, 0, 0], ["In", "3f", 0.3531, 0, 0], ["In", "3g", 0.7669, 0, 0.5], ["Sn", "2d", "1/3", "2/3", 0.5]], "relaxed_in": "r²SCAN", "starting_structure": "a calculated one from the Alexandria database"}, "values": {"mean_charges_e": {"Co": -0.56, "In": 0.2, "Sn": -0.31}, "mean_basin_volumes_Å3": {"Co": 16.0, "In": 23.4, "Sn": 29.2}}, "ground_state": {"method": "r²SCAN", "program": "our DFT code", "energy_above_hull_meV_per_atom": 79, "magnetic_order": "antiferromagnetic"}, "notes_on_the_results": {"notes": ["The remaining notes are on the crystal's structure and ground state.", "Only some starts reach its moments, and DFT often gives such a metal moments that the real one lacks, so this one's may not be real."]}, "run_times": {"this_property": ["Our DFT code, r²SCAN single point with Bader charges (18 atoms, 294 k-points, spin-polarised): 77 s on 16 vCPUs (Intel Xeon)."]}}